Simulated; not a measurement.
{"formula": "Sr2NiTeO6", "space_group": "C2/m", "property": "lattice thermal conductivity", "of": {"temperature_K": 300}, "method": {"name": "harmonic phonons by finite displacements in r²SCAN+U", "program": "Our DFT code for the forces and phonopy 4.13 for the interpolation, with our own scripts for the force constants and sums", "known_error": "In our tests of r²SCAN, 11 of 136 crystals with a measured structure had an imaginary mode, and in 7 crystals whose lowest mode was at 20i to 73i cm⁻¹, VASP's lay within 9 cm⁻¹ of it."}, "notes": ["Its magnetic state has less symmetry than its space group, as has any distortion that comes with it, which can split modes, and where it makes two kinds of one named point, the softer is listed.", "Wavevectors q are in the reciprocal axes of the conventional cell.", "The values leave out spin–orbit coupling.", "The remaining notes are on the crystal's structure and ground state.", "In our tests on oxides of divalent Mn or Ni, the gap in r²SCAN with a U was mostly too narrow, by up to 1.8 eV.", "r²SCAN+U can choose the wrong magnetic order, or give one to a crystal that really has none."], "caution": "Some of these results are doubtful; see the notes after them.", "structure": {"cell": {"a": 9.681, "b": 5.584, "c": 5.649, "beta": 125.54}, "sites": [["Sr", "4i", 0.2503, 0, 0.7475], ["Ni", "2a", 0, 0, 0], ["Te", "2d", 0, 0.5, 0.5], ["O", "4i", 0.2595, 0, 0.2026], ["O", "8j", 0.0302, 0.2581, 0.2915]], "relaxed_in": "r²SCAN+U (U = 2.4 eV on Ni)", "starting_structure": "a calculated one from the Materials Project"}, "values": {"conductivity_W_per_m_K": null}, "ground_state": {"method": "r²SCAN+U", "program": "our DFT code", "energy_above_hull_meV_per_atom": 0, "magnetic_order": "antiferromagnetic"}, "notes_on_the_results": {"notes": ["No conductivity was calculated, since the Boltzmann equation needs every phonon to be real.", "There are imaginary modes at 1 of the 8 wavevectors that were calculated. The lowest calculated mode is 37i cm⁻¹ at the zone-boundary point q = (1, 0, 0). It has 59% of its kinetic energy on O and 41% on Sr. O moves furthest. So the crystal would distort at 0 K, unless zero-point motion prevents it. Heat can make such a structure stable, which harmonic phonons can't show."]}, "run_times": {"this_property": ["Our DFT code, r²SCAN+U single point, 151 runs (spin-polarised): from 16 s (20 atoms, 96 k-points) to 2.2 min (40 atoms, 48 k-points) on 16 vCPUs, summing to 1.7 h.", "Our DFT code, PBEsol+U single point (20 atoms, 36 k-points, spin-polarised): 12 s on 4 vCPUs (AMD EPYC).", "Our DFT code, PBEsol+U single point (20 atoms, 150 k-points, spin-polarised): 28 s on 16 vCPUs (AMD EPYC).", "Our DFT code, PBEsol+U relaxation (20 atoms, 36 k-points, spin-polarised, 6 steps): 10 s on 16 vCPUs (AMD EPYC).", "Our DFT code, PBEsol+U single point with band energies, 2 runs (20 atoms, 150 k-points, spin-polarised): 24 s (bands at 29 k-points) and 32 s (bands at 142 k-points) on 16 vCPUs (AMD EPYC).", "Our DFT code, PBEsol+U DFPT permittivity and Born charges with their ground state (20 atoms, 64 k-points, 64-point k-mesh for the field's response in a reduced basis, spin-polarised): 10 min on 16 vCPUs (Intel Xeon).", "phonopy, phonon spectrum and thermal properties from given force constants (10 atoms): 4 s on 4 vCPUs (Intel Xeon).", "phonopy, phonon density of states from given force constants (10 atoms): 2 s on 4 vCPUs (Intel Xeon).", "Together these used 30 vCPU-hours."]}}